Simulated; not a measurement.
{"formula": "MoCrIr6", "space_group": "P-6m2", "property": "Mössbauer parameters", "of": {"nucleus": "193Ir"}, "method": {"name": "r²SCAN", "program": "dft", "known_error": "These runs use the DFT code's usual PAW data, as the ground state did."}, "notes": ["The hyperfine field rests on the calculated magnetic order, leaves out its orbital and dipolar parts, which can be as large, and isn't given as a value. It has hardly been tested at this nucleus, and may be several times off.", "Spin–orbit coupling is left out, which can move the gradients at and beside Ir. In our tests it moved some heavy elements' by next to nothing, and Bi's in Bi₂Se₃ by over half.", "The gradients are those of the magnetic state, whose order, uneven filling of the orbitals or slight distortion can give a site a gradient or an asymmetry that the structure's symmetry forbids.", "The remaining notes are on the crystal's structure and ground state.", "r²SCAN puts the magnetic metals Cr, Fe and Co too low in energy beside many of their compounds, so one that has been made can seem unstable, most of all where that element is among its competing phases.", "r²SCAN can give a metal moments that are too large, or that the real one lacks, and can choose the wrong order."], "structure": {"cell": {"a": 5.464, "c": 4.36}, "sites": [["Mo", "1a", 0, 0, 0], ["Cr", "1d", "1/3", "2/3", 0.5], ["Ir", "3j", 0.4992, 0.5008, 0], ["Ir", "3k", 0.8326, 0.1674, 0.5]], "relaxed_in": "r²SCAN", "starting_structure": "a calculated one from the Open Quantum Materials Database"}, "values": {"sites": {"Ir1": {"isomer_shift_mm_per_s": 0.54, "quadrupole_splitting_mm_per_s": -0.42, "Vzz_1e21_V_per_m2": -2.65, "asymmetry": 0.43, "Vzz_axis": "along c", "contact_hyperfine_field_T": null}, "Ir2": {"isomer_shift_mm_per_s": 0.56, "quadrupole_splitting_mm_per_s": -1.11, "Vzz_1e21_V_per_m2": -7.11, "asymmetry": 0.28, "Vzz_axis": "along c", "contact_hyperfine_field_T": null}}, "mean_isomer_shift_mm_per_s": 0.55}, "ground_state": {"method": "r²SCAN", "program": "dft", "energy_above_hull_meV_per_atom": 23, "magnetic_order": "ferromagnetic"}, "notes_on_the_results": {"notes": ["The parameters are for atoms at rest. Velocities are for the γ ray of 73 keV. The splitting has the sign of eQVzz, for the ground level's tabulated quadrupole moment Q of +751 mb (Stone, IAEA, INDC(NDS)-0833, 2021). A site's number counts its element's sites in the structure's order.", "At Ir1 the calculation gives a contact hyperfine field of −26.5 T, counted as positive along the crystal's net spin moment.", "At Ir2 the calculation gives a contact hyperfine field of −35.1 T, counted as positive along the crystal's net spin moment.", "By Löwdin's projections in the DFT code, Ir1's d orbitals hold 7.86 electrons, and dxy + dx²−y² − (dxz + dyz)/2 − dz² is −0.01, with z along the axis of Vzz; Ir2's d orbitals hold 7.86 electrons, and dxy + dx²−y² − (dxz + dyz)/2 − dz² is +0.05, with z along the axis of Vzz. These counts move charge from anions to cations, so they compare only between sites with like neighbours, and to about 0.03 electron. A positive imbalance makes Vzz more positive, but uneven p orbitals, which aren't counted, often outweigh it.", "The isomer shift is against Ir metal, from the density at the nucleus by a straight line that is fitted to the measured shifts of 7 sites. So few sites make the known error itself unsure, and five of them are complex ions, which we calculated in salts of our own choice."]}, "run_times": {"this_property": ["r²SCAN single point with electric field gradients (8 atoms, 4,275 k-points, spin-polarised): 80 s on 16 vCPUs (Intel Xeon).", "r²SCAN single point with electric field gradients on a coarser k-mesh as a check (8 atoms, 2,160 k-points, spin-polarised): 90 s on 4 vCPUs (Intel Xeon).", "r²SCAN single point (8 atoms, 972 k-points, spin-polarised): 1.9 min on 4 vCPUs (AMD EPYC).", "Together these used 35 vCPU-minutes."]}}